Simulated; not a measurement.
{"title": "The resistivity that dilute H adds to NbSi2", "method": "Plane-wave PAW DFT in our DFT code, at 570 eV with a Fermi–Dirac smearing of 0.1 eV. In a small cell of 72 sites, r²SCAN relaxed each defect from one or more shaken starts with no symmetry, and the lowest end was searched for lower electronic and magnetic states in each functional but LAK, which is run without spin, and only where r²SCAN finds no moment. A moment that gains under 0.01 eV is dropped. That form, and up to two within 0.2 eV of it, were then relaxed with their symmetry held in a large cell of 243 sites at the crystal's own lattice, which chose between them. The resistivity is that of a lone defect in the infinite metal, to all orders in the large cell's self-consistent potential (on 3×3×3 k-points), and is averaged over its equivalent sites and orientations. One at.% is one defect for each 100 of the crystal's atoms. At the Si site, a separate search in that small cell began with the guest in holes beside the empty site, or in the place of an unlike neighbour that had moved onto it. A few of its lowest new ends were further starts, and were ranked in the large cell too. One is taken if it's lower by about 0.02 eV or more. PBEsol, RPBE and LAK take the same structure, scaled to their own volume of the crystal. It's the cold, dilute limit, with no phonons, clusters or Kondo effect, and with no spin–orbit coupling unless that is named.", "our tests": "In our r²SCAN tests on about ten symmetric defects in six good metals, a denser mesh or a smearing of 0.04 eV changed the resistivity by at most 2%, and a cell of half the size by at most 4% (or 5% for one very weak scatterer). On 28 impurities' places, about twice as many fresh starts of the same kinds found nothing lower by more than about 0.01 eV, but other kinds of start often did. The functionals' spread is no bound on the error. Every guest between the sites also had a separate search, which began with it in a host atom's place. That found a lower form for about one in twelve, all in compounds, and their records give that form or tell of it. About half of all the guests between the sites also had a wider search in VASP, which led to a form lower than ours for about 4% of them, so some of the rest probably have one too. Where H, B, C, N, O, F, P, S, Cl or Ar stands for a host atom, it was also searched from farther off that site. That found a lower form or pair at about one site in five, as their records say. Other guests had that search only in a few roomy hosts. About 600 of the searched sites also had a wider search in VASP, which led to a still lower form or pair at about 4% of them, so some of the rest probably have one too.", "lab check": "This method passed its lab check on elemental metals. The main method differed from the measured residual resistivities of 67 solutes and vacancies, in 12 elemental metals, by 30% on average, where our limit for passing is 35%. The 6 vacancies were off by a factor of 1.6 on average (5 too high), and the 12 solutes in cobalt by a factor of 1.6 on average (11 too low). The worst was a magnetic solute, too low by a factor of 4.9 in r²SCAN, but within a quarter in three other functionals. The main method differed from 6 less certain values, among them Ru's only two, by a factor of 2.3 on average. We found no measurement for Rh, Ir or a compound.", "host": {"formula": "NbSi2", "structure": "C40", "space group": "P6_222 (180)", "a, b and c in r²SCAN, Å": [4.793, 4.793, 6.585]}, "defects": [{"defect": "H between the sites", "the added resistivity in the dilute limit, in µΩ·cm per at.%, as a mean over directions": {"r²SCAN": 3.07, "PBEsol": 3.1, "RPBE": 3.11, "LAK": 3.13}, "the methods' range, as % of their mean": 2, "that resistivity along each axis, in r²SCAN": {"a": 3.87, "c": 1.46}, "that resistivity from the small cell, in r²SCAN": {"relaxed": 3.22}, "the relaxed defect, in r²SCAN": {"nearest atoms' distances from it, Å (and those of their sites in the perfect crystal)": ["2 Si at 1.86 (1.72)", "2 Nb at 1.91 (1.90)"], "largest move of a host atom, Å": 0.14, "swelling of the crystal at a fixed number of sites, Å³, from the stress": 2.4, "Bader charge, e": -0.6, "host atoms' median Bader charges, e": {"Nb": 0.9, "Si": -0.45}}, "search": {"starts": 7, "of which ended in this form": 4, "next lowest ends, in r²SCAN": [{"eV higher, in the small cell": 0.35, "nearest atoms": {"Si": 2, "Nb": 1}, "shortest distance, Å": 1.66}, {"eV higher, in the small cell": 0.38, "nearest atoms": {"Si": 2, "Nb": 2}, "shortest distance, Å": 1.77}]}}, {"defect": "H bound to a vacancy on the Nb site", "the added resistivity in the dilute limit, in µΩ·cm per at.%, as a mean over directions": {"r²SCAN": 70.8, "PBEsol": 69.6, "RPBE": 69.3, "LAK": 70.5}, "the methods' range, as % of their mean": 2, "that resistivity along each axis, in r²SCAN": {"a": 88.5, "c": 35.4}, "that resistivity from the small cell, in r²SCAN": {"relaxed": 71.0, "with the host's atoms left on their sites": 75.6}, "the relaxed defect, in r²SCAN": {"nearest atoms' distances from it, Å (and those of their sites in the perfect crystal)": ["1 Si at 1.77 (1.77)", "1 Nb at 1.88 (1.90)", "1 Si at 1.91 (1.80)"], "largest move of a host atom, Å": 0.17, "distance from the site's middle, Å": 1.71, "swelling of the crystal at a fixed number of sites, Å³, from the stress": -2.7, "Bader charge, e": -0.54, "host atoms' median Bader charges, e": {"Nb": 0.9, "Si": -0.45}}, "search": {"starts": 7, "of which ended in this form": 4, "next lowest ends, in r²SCAN": [{"eV higher, in the small cell": 0.27, "nearest atoms": {"Si": 2}, "shortest distance, Å": 1.68}, {"eV higher, in the small cell": 2.04, "nearest atoms": {"Si": 1}, "shortest distance, Å": 1.5}]}}, {"defect": "H bound to a vacancy on the Si site", "the added resistivity in the dilute limit, in µΩ·cm per at.%, as a mean over directions": {"r²SCAN": 41.1, "PBEsol": 36.8, "RPBE": 38.7, "LAK": 41.7}, "the methods' range, as % of their mean": 12, "that resistivity along each axis, in r²SCAN": {"a": 50.0, "c": 23.2}, "that resistivity from the small cell, in r²SCAN": {"relaxed": 42.3, "with the host's atoms left on their sites": 46.4}, "the relaxed defect, in r²SCAN": {"nearest atoms' distances from it, Å (and those of their sites in the perfect crystal)": ["1 Si at 1.68 (1.68)", "1 Nb at 1.91 (1.91)"], "largest move of a host atom, Å": 0.11, "distance from the site's middle, Å": 1.05, "swelling of the crystal at a fixed number of sites, Å³, from the stress": -0.4, "Bader charge, e": -0.57, "host atoms' median Bader charges, e": {"Nb": 0.9, "Si": -0.45}}, "search": {"starts": 8, "of which ended in this form": 1, "next lowest ends, in r²SCAN": [{"eV higher, in the large cell": 0.01, "nearest atoms": {"Nb": 2, "Si": 1}, "shortest distance, Å": 1.94}, {"eV higher, in the large cell": 0.02, "nearest atoms": {"Si": 1, "Nb": 1}, "shortest distance, Å": 1.7}, {"eV higher, in the large cell": 0.03, "nearest atoms": {"Nb": 2, "Si": 1}, "shortest distance, Å": 1.95}]}, "doubts": ["Some of these results are doubtful; see the notes after them."], "notes_on_the_results": {"doubts": ["Another form lies within 0.04 eV, and may be the real one."]}}], "where it sits": {"about": "Each place's energy over the lowest one's, in eV, with any host atom that it replaces returned to the crystal. Vibrations are left out, and this doesn't say how much dissolves. The energies depend on the host's chemical potentials, and are given at the two outer bounds, where one of its own point defects costs nothing. A compound that forms a second phase first can stop an eV or more short of either. A functional is left out if those defects lack it, or if in it they would form by themselves. A place that is lowest at both bounds is lowest at any composition, and otherwise these don't settle it.", "at the bound that is rich in Nb": {"between the sites": {"r²SCAN": 0.0, "PBEsol": 0.0, "RPBE": 0.0}, "bound to a vacancy on the Nb site": {"r²SCAN": 4.21, "PBEsol": 4.24, "RPBE": 3.87}, "bound to a vacancy on the Si site": {"r²SCAN": 0.35, "PBEsol": 0.54, "RPBE": 0.3}}, "at the bound that is rich in Si": {"between the sites": {"r²SCAN": 0.33, "PBEsol": 0.12, "RPBE": 0.32}, "bound to a vacancy on the Nb site": {"r²SCAN": 0.0, "PBEsol": 0.0, "RPBE": 0.0}, "bound to a vacancy on the Si site": {"r²SCAN": 2.96, "PBEsol": 2.84, "RPBE": 2.72}}, "halfway between those": {"between the sites": {"r²SCAN": 0.0, "PBEsol": 0.0, "RPBE": 0.0}, "bound to a vacancy on the Nb site": {"r²SCAN": 1.94, "PBEsol": 2.06, "RPBE": 1.77}, "bound to a vacancy on the Si site": {"r²SCAN": 1.49, "PBEsol": 1.63, "RPBE": 1.35}}}, "series": ["The resistivity of H between the sites in conductors for wiring", "The resistivity of foreign atoms between the sites of NbSi2", "The resistivity of H in place of an atom in conductors for wiring", "The resistivity of foreign atoms on the Nb site of NbSi2", "The resistivity of foreign atoms on the Si site of NbSi2"], "structures, in r²SCAN": {"crystal": {"primitive vectors, Å": [[4.7934, 0.0, 0.0], [-2.3967, 4.1512, 0.0], [0.0, 0.0, 6.585]], "atoms, Å": ["Nb -1.1984 2.0756 1.0975", "Nb 1.1984 2.0756 5.4875", "Nb 2.3967 0 3.2925", "Si 2.3967 2.8337 3.2925", "Si -1.2557 3.4925 5.4875", "Si 1.2557 3.4925 1.0975", "Si 0 1.3176 3.2925", "Si 3.6524 0.6588 5.4875", "Si 1.141 0.6588 1.0975"], "supercell, in primitive vectors": [[3, 0, 0], [0, 3, 0], [0, 0, 3]]}, "H between the sites": {"place in the crystal, Å": [-0.252, 2.622, 4.39], "nearest atoms, from there": ["H 0 0 0", "Si -1.107 0.949 1.154", "Si 0.268 -1.433 -1.154", "Nb 1.459 -0.56 1.089", "Nb 0.244 1.544 -1.089", "Si -2.181 0.222 -1.123", "Si -0.899 -2 1.123", "Si 2.667 0.224 -1.104", "Si 1.528 2.197 1.104", "Nb -0.944 -0.549 -3.289", "Nb -0.947 -0.543 3.289", "Nb -3.338 -0.541 1.096", "Nb -2.138 -2.62 -1.096", "Si 1.507 0.871 -3.292", "Si 1.507 0.869 3.292", "Si -2.155 2.857 -1.1", "Si 1.397 -3.294 1.1", "Nb 2.646 -2.623 -1.099", "Nb -0.948 3.603 1.099", "Si 3.798 0.87 1.101", "Si 2.653 2.854 -1.101", "Si 1.392 -1.965 3.295", "Si -1.006 2.188 -3.295", "Si 1.42 -1.97 -3.322", "Si -0.996 2.215 3.322", "Si -3.324 2.212 1.095", "Si 0.254 -3.984 -1.095"]}, "H bound to a vacancy on the Nb site": {"place in the crystal, Å": [-1.198, 2.076, 1.097], "nearest atoms, from there": ["H -1.116 -0.789 -1.027", "Si -1.11 0.642 2.109", "Si 1.106 -0.639 2.12", "Si 0.02 1.324 -2.154", "Si 0.096 -1.339 -2.191", "Si -0.07 2.651 0.018", "Si 2.265 -1.384 -0.016", "Si -2.277 1.412 -0.005", "Si 0.093 -2.707 0.043", "Si 2.443 1.41 0.004", "Si -2.546 -1.452 0.047", "Nb -2.385 -0.031 -2.188", "Nb 2.4 0.003 -2.222", "Nb -1.214 -2.085 2.216", "Nb 1.21 2.085 2.221", "Si -2.345 2.724 -2.202", "Si -1.189 3.397 2.203", "Si 1.195 -3.405 2.208", "Si 2.376 -2.744 -2.199", "Si 3.583 0.76 2.19", "Si 2.454 2.725 -2.191", "Si -3.601 -0.744 2.213", "Si -2.486 -2.761 -2.215", "Si 0.069 -1.407 4.378", "Si -0.072 1.409 4.38", "Si -1.185 0.77 -4.379", "Si 1.207 -0.748 -4.415"]}, "H bound to a vacancy on the Si site": {"place in the crystal, Å": [2.397, 2.834, 3.292], "nearest atoms, from there": ["H -0.15 -0.061 -1.042", "Si 1.107 0.629 2.133", "Si -1.154 0.65 -2.182", "Si 0 2.6 0.014", "Nb 1.187 -0.751 -2.216", "Nb -1.218 -0.753 2.231", "Si 2.305 -1.453 0.017", "Si -2.31 -1.461 -0.004", "Nb 2.433 1.328 0.007", "Nb -2.448 1.338 0.002", "Nb -0.002 -2.905 -0.001", "Si -1.118 1.943 2.154", "Si 1.159 1.969 -2.175", "Si 1.213 -2.123 2.169", "Si -1.235 -2.181 -2.191", "Nb -1.204 3.379 -2.188", "Nb 1.202 3.404 2.198", "Nb -3.584 -0.754 -2.193", "Nb 3.597 -0.76 2.201", "Si 3.651 0.655 -2.198", "Si -1.265 -3.491 2.198", "Si 1.26 -3.495 -2.197", "Si -3.66 0.66 2.201", "Si 1.133 0.669 -4.39", "Si -1.134 0.661 4.392", "Nb -1.201 -0.757 -4.39", "Nb 1.203 -0.756 4.398"]}}, "run_times": ["r²SCAN relaxation of the perfect crystal in our DFT code (9 atoms): 15 s on 8 vCPUs (AMD EPYC).", "r²SCAN relaxations from several starts, without symmetry, in our DFT code, 4 runs (72 to 73 atoms): 347 to 2,758 s each on 16 vCPUs (AMD EPYC, AMD EPYC 9755, Intel Xeon).", "r²SCAN search for lower electronic states in our DFT code, 3 runs (72 to 73 atoms): 716 to 837 s each on 16 vCPUs (AMD EPYC 9755, Intel Xeon 6975P-C, Intel Xeon Platinum 8488C).", "PBEsol stresses of the perfect crystal, for its volume, in our DFT code (9 atoms): 25 s on 8 vCPUs (AMD EPYC).", "PBEsol search for lower electronic states in our DFT code, 3 runs (72 to 73 atoms): 188 to 928 s each on 16 vCPUs (Intel Xeon, Intel Xeon 6975P-C).", "RPBE stresses of the perfect crystal, for its volume, in our DFT code (9 atoms): 24 s on 8 vCPUs (AMD EPYC).", "RPBE search for lower electronic states in our DFT code, 3 runs (72 to 73 atoms): 365 to 564 s each on 16 vCPUs (Intel Xeon, Intel Xeon 6975P-C).", "r²SCAN relaxation in our DFT code (244 atoms): 1,317 s on 16 vCPUs (Intel Xeon).", "r²SCAN residual resistivity in our DFT code, 8 runs (72 to 244 atoms): 146 to 1,863 s each on 16 vCPUs (AMD EPYC, AMD EPYC 9755, Intel Xeon, Intel Xeon 6975P-C, Intel Xeon Platinum 8488C).", "PBEsol residual resistivity in our DFT code, 3 runs (243 to 244 atoms): 958 to 1,582 s each on 16 vCPUs (Intel Xeon, Intel Xeon 6975P-C, Intel Xeon Platinum 8375C).", "RPBE residual resistivity in our DFT code, 3 runs (243 to 244 atoms): 671 to 1,857 s each on 16 vCPUs (AMD EPYC, Intel Xeon 6975P-C, Intel Xeon Platinum 8375C).", "LAK stresses of the perfect crystal, for its volume, in our DFT code (9 atoms): 34 s on 8 vCPUs (AMD EPYC).", "LAK residual resistivity in our DFT code (244 atoms): 944 s on 16 vCPUs (Intel Xeon 6975P-C).", "r²SCAN single point on the perfect supercell in our DFT code, 2 runs (72 to 243 atoms): 20 to 67 s each on 16 vCPUs (AMD EPYC).", "PBEsol single point on the perfect supercell in our DFT code (243 atoms): 39 s on 16 vCPUs (AMD EPYC).", "RPBE single point on the perfect supercell in our DFT code (243 atoms): 44 s on 16 vCPUs (AMD EPYC).", "r²SCAN stresses of the perfect crystal, for its volume, in our DFT code (9 atoms): 30 s on 8 vCPUs (AMD EPYC).", "r²SCAN relaxation in our DFT code, in which at least one calculation stopped for want of memory, 5 runs: 296 to 544 s each on 16 vCPUs (AMD EPYC, Intel Xeon 6975P-C, Intel Xeon Platinum 8488C).", "r²SCAN relaxation in our DFT code, 5 runs (243 atoms): 30 to 42 s each on one H100.", "LAK residual resistivity in our DFT code, in which at least one calculation stopped for want of memory, 2 runs: 97 to 411 s each on 16 vCPUs (AMD EPYC, Intel Xeon).", "LAK residual resistivity in our DFT code, 2 runs (243 atoms): 37 s each on one H100."]}